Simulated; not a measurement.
{"material": "amorphous Ta₅₄Ti₃₆Hf₁₀ oxide", "nominal_atomic_percent": {"Hf": 3.06, "O": 69.42, "Ta": 16.51, "Ti": 11.01}, "how_its_cells_were_made": "The learned potential PET-MAD-S 1.6 cooled 6 melts of about 99 atoms (starting temperature 3700 to 4300 K) at 81 to 95 K/ps, with its pressure corrected to DFT's, to 45% of their starting temperature, and then to 300 K in a few ps. VASP, in r²SCAN+rVV10 without spin, then relaxed each glass's atoms and volume at 0 K. Springs kept the hot anions from pairing. So fast a quench leaves more disorder than a real glass has, and the composition may really crystallise or unmix.", "cell": "Number 1 of 6. One cell's values scatter about the glass's.", "atoms_in_the_cell": {"Hf": 3, "O": 68, "Ta": 16, "Ti": 11}, "structure": {"method": "A learned potential's quench, last relaxed in r²SCAN+rVV10 by our DFT code.", "cubic_cell_side_angstrom": 10.886, "positions_angstrom": {"Hf": [[10.26, 9.5, 3.38], [3.06, 2.27, 7.71], [10.53, 6.94, 5.37]], "O": [[8.6, 1.71, 9.61], [3.35, 3.8, 8.91], [1.28, 6.02, 5.92], [4.64, 6.03, 9.85], [4.84, 4.95, 4.62], [1.04, 5.41, 8.54], [10.44, 2.59, 4.59], [1.43, 1.03, 0.83], [2.1, 1.66, 3.48], [5.11, 0.26, 5.55], [7.51, 1.45, 3.92], [2.86, 9.91, 4.36], [8.1, 6.46, 0.99], [10.27, 10.62, 5.18], [10.49, 5.71, 0.69], [10.54, 10.88, 10.23], [7.37, 4.91, 3.16], [9.48, 6.69, 9.31], [0.72, 8.29, 4.29], [1.51, 3.29, 6.84], [6.44, 6.48, 6.56], [2.65, 1.39, 5.82], [8.81, 6.42, 6.35], [6.08, 8.11, 0.53], [9.04, 4.4, 8.53], [5.14, 2.29, 4.0], [7.04, 6.98, 9.2], [9.28, 3.29, 2.09], [10.77, 3.37, 10.14], [7.17, 4.47, 10.68], [3.82, 5.51, 7.01], [3.37, 7.3, 4.69], [3.92, 8.58, 2.28], [1.34, 3.59, 1.66], [1.79, 1.52, 9.07], [5.94, 2.41, 9.31], [0.35, 8.41, 10.65], [6.68, 4.53, 8.06], [4.16, 0.73, 2.45], [2.63, 7.59, 8.54], [7.04, 3.82, 5.6], [6.33, 2.87, 1.87], [2.23, 4.21, 4.35], [4.55, 9.04, 7.38], [8.99, 8.24, 4.49], [1.18, 9.56, 2.14], [9.68, 8.28, 1.94], [7.08, 1.06, 6.92], [7.08, 9.14, 6.25], [6.45, 10.48, 9.05], [1.9, 6.65, 2.53], [9.78, 0.44, 2.55], [5.43, 5.92, 1.75], [6.31, 0.56, 0.62], [10.04, 5.73, 3.61], [8.94, 10.09, 8.04], [4.16, 0.47, 8.36], [3.86, 3.73, 2.07], [1.57, 10.1, 7.47], [4.87, 2.9, 6.67], [10.6, 8.34, 6.83], [2.28, 5.68, 10.79], [2.82, 9.83, 10.27], [6.38, 7.44, 3.9], [3.81, 1.81, 0.13], [8.45, 9.24, 10.62], [10.51, 1.24, 7.59], [6.38, 10.02, 2.8]], "Ta": [[2.64, 2.23, 1.7], [8.95, 5.15, 2.26], [10.54, 10.18, 6.93], [1.38, 2.76, 5.07], [6.23, 6.28, 10.77], [5.96, 10.32, 7.09], [5.71, 8.33, 2.36], [5.44, 4.35, 2.87], [2.99, 9.36, 8.38], [6.29, 2.15, 5.59], [1.19, 10.06, 0.35], [10.87, 1.67, 9.36], [5.15, 0.98, 10.05], [2.95, 5.61, 8.97], [6.05, 1.11, 2.49], [9.47, 7.75, 0.16]], "Ti": [[2.43, 8.2, 3.44], [8.0, 5.98, 7.99], [7.47, 7.6, 5.34], [9.28, 1.93, 3.33], [10.53, 5.11, 9.56], [8.28, 10.7, 9.54], [7.56, 3.39, 9.33], [3.55, 0.56, 4.36], [2.93, 5.69, 5.35], [5.61, 4.87, 6.47], [1.37, 5.41, 1.38]]}}, "density": {"method": "The volume that VASP's r²SCAN+rVV10 gave after the learned potential's quench.", "known_error": "It was 4% from the measured density (root mean square) in 45 oxide glasses and dense films.", "g_per_cm3": 6.49}, "thermal_conductivity": {"method": "Calculated by the harmonic theory of Allen and Feldman, in r²SCAN+rVV10 without spin, by our plane-wave PAW DFT code. That relaxed the cell's atoms again at its volume, to 0.003 eV/Å, and found its force constants by perturbation theory, at 500 eV and Γ. They were interpolated to 4×4×4 wavevectors, with the long-ranged forces of the Born charges. A mode's diffusivity sums its couplings to the others by the heat flux, and we gave that sum's delta function a Gaussian's standard deviation of 1.2 meV, which is four spacings of the lower half of the modes. The modes have Bose–Einstein statistics, and the structure is frozen at every temperature. Anharmonicity, the long free paths of sound waves, any electrons' heat and a film's interfaces are left out.", "known_error": "It usually reads low, and it failed its check on films. For about 55 bulk oxide glasses at room temperature, it gave a median 0.8 of the measured value, and 0.65 to 1.1 for eight in ten. About a quarter of those were measured as diffusivities, which we multiplied by our own heat capacities. For 19 oxide and nitride films the median was 0.8 too, but that range was 0.5 to 1.6, and it predicted the changes between one laboratory's films no better than assuming none. In–Zn and In–Ga–Zn oxides read 0.45 to 0.75, and no oxide of Hf or Zr could be checked. Other temperatures are nearly unchecked, and the cold values can be much lower still, as Si₃N₄'s was at 100 K.", "at_300_k_w_per_m_k": 0.746, "along_x_y_and_z_at_300_k_w_per_m_k": [0.771, 0.748, 0.719], "by_temperature_w_per_m_k": {"100 K": 0.381, "150 K": 0.519, "200 K": 0.618, "250 K": 0.691, "300 K": 0.746, "400 K": 0.818, "500 K": 0.861, "600 K": 0.888}}, "dielectric_response": {"method": "Perturbation theory in r²SCAN+rVV10 by our DFT code, on a shifted 2×2×2 mesh, with the ions' part from the harmonic modes at Γ. One soft mode can dominate that part in a cell.", "known_error": "These weren't themselves checked against measurements. In 356 oxide cells both constants were a median 2% above those of a method in VASP, whose static constant erred by about 25% against measured oxides. That one was 1.6 to 1.8 times too high for five of nine films with much La or Zr, and only 0.4 to 0.6 of the four highest measured constants, those of Nb₂O₅, SrTa₂O₆, LaLuO₃ and a bismuth borate.", "electronic_dielectric_constant": 4.54, "static_dielectric_constant": 20.7, "mean_born_charges_e": {"Hf": 5.79, "O": -2.52, "Ta": 6.1, "Ti": 5.1}}, "run_times": ["r²SCAN+rVV10 relaxation, perturbation theory with a field and Allen–Feldman sums in our DFT code (98 atoms): 406 s on 16 vCPUs (AMD EPYC)."]}